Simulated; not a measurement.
{"title": "Infrared bands before and after a step. Ligand exchange on a hydrogen-ended face, on 4H-SiC(0001), with one H on each top Si atom: SiMe₃(NMe₂) binds at Si–H and loses NMe₂ as HNMe₂", "sort": "ligand exchange on a hydrogen-ended face", "process": "Steps of this sort occur in an inhibitor's adsorption for area-selective deposition. These molecules and this surface are one of many combinations that were calculated for comparison, and need not be a working process.", "equation": "Si–H* + SiMe₃(NMe₂) → Si–SiMe₃* + HNMe₂", "notation": "A star marks what is bound to the surface. Me is methyl and NMe₂ is dimethylamido.", "surface": "4H-SiC(0001), with one H on each top Si atom", "molecules": ["SiMe₃(NMe₂), (dimethylamino)trimethylsilane (DMATMS)", "HNMe₂, dimethylamine"], "series": [{"series": "on several surfaces: SiMe₃(NMe₂) binds at X–H and loses NMe₂ as HNMe₂", "what_changes": "the surface", "here": "4H-SiC(0001), with one H on each top Si atom"}], "method": {"structures": "The slab was cut from the bulk crystal, with 4 bilayers and an H-capped back. The lowest bilayer and its H are held. The cell has r²SCAN+rVV10's own lattice constants. It ends on a hexagonally stacked bilayer, which is one of this polytype's two sorts of terrace. A learned potential (or in a few steps a rule) proposed the step's product, and r²SCAN+rVV10 in our DFT code relaxed it and the surface before the step. Lower forms may exist. The periodic cell is 10.65 by 10.65 Å at 120°, with about 10 Å of vacuum along z. For this record each method relaxed all but the 36 held atoms again, in that same cell, by our quasi-Newton optimiser on VASP's forces, to 0.015 eV/Å unless a doubt says otherwise.", "dft": "Plane-wave PAW DFT in VASP 6.6.1, with a cutoff of 520 eV, the Γ point alone, Gaussian smearing of 0.01 eV, a dipole correction, and no spin unless a note says so. A value is r²SCAN+rVV10's unless it names another method.", "vibrations": "Each method's force constants are from central differences of its forces, at ±0.03 Å, or ±0.015 Å for an H on C, N, O, F or another H. Only the atoms whose positions are listed move: the added and the reacting groups, some other groups whose bond to H the step stretches, shortens or turns, and some of the atoms that hold them. The others are held in place, and atoms that a translation of the slab relates share their constants.", "bands": "A band gathers nearby modes with one assignment, and gives their summed intensity and their mean wavenumber, weighted by the intensities of r²SCAN+rVV10's modes. Another method's modes, and those with every moving H replaced by D, are matched by overlap, and left out where that is poor. Modes under 300 cm⁻¹ aren't given, nor the slab's own, nor most that are dark because like groups move out of phase. A band's coupling is the kinetic energy that the held neighbours would have as free masses, as a share of its own. It's stated from 4%, where the band is less sure, and the band is left out from 8%, or from 30% for a ligand's own motion. Some that are given still lie among the slab's own phonons, and would mix with them.", "assignments": "Our code makes the assignments, by each bond's share of the potential energy and the bends' kinetic energies. Shares are rough for bends, and for bonds in a ring or a bridge, so a name with a share under half is unsure too. “On” lists a group's bonded neighbours, and a dash says nothing of a bond's order. Symmetric and antisymmetric compare a bridge's bonds to like atoms, and otherwise the like bonds of the atom that is named first. A skeletal bend changes the directions of the named atom's bonds to heavy atoms. Its share is scaled down above 1100 cm⁻¹, where such motion is mostly recoil. A force constant is the Cartesian one between the bond's two atoms, along the bond, and not a valence one.", "intensities": "An intensity is the usual double-harmonic one, per mole of cells, for only the named directions of the field. The normal one is from the slope of the whole cell's dipole, so it includes the slab's screening, and is that for a field in the vacuum. That slope is found from the forces in fields of ±0.1 V/Å. The in-plane one sums both directions, from PBEsol's Born charges by perturbation theory, with no dipole correction. These are rough on so few k-points, and what their sum misses zero by is taken off the slab's own heavy atoms. ", "anharmonicity": "“With anharmonicity” is an estimate for stretches of H, which takes each bond as a Morse oscillator whose exponent is from DFT's forces at ±0.06 Å, with one exponent for all of a carbon's H. It's rough for hydrogen-bonded groups."}, "known_errors": ["Against 31 measured bands of groups on semiconductors, r²SCAN+rVV10's wavenumbers (with anharmonicity for stretches of H, and otherwise harmonic) are a median 0.6% off, or 12 cm⁻¹, with 12 too high. 30 are within 6%, and the worst is 7% off. Of 23 differences of 20 cm⁻¹ or more between like bands, 23 have the right sign, and their median error is 30%. That passed our marks, which were a median of 2.5%, nine in ten within 6%, four signs in five, and differences to 50%.", "Intensities weren't checked on surfaces. In 21 measured bands of 8 small gases, r²SCAN+rVV10's are a median 18% off, and lie between 0.7 and 1.6 times the measured ones, which are themselves unsure by 10 to 20%.", "On 10 structures, letting one more shell of atoms move moved the bands above 1200 cm⁻¹ by a median of under 0.1% (at most 0.9%), and moved or split the lower ones by a median 0.7% (at most 7.4%). The former's intensities of over 10 km/mol changed by a median of under 1% (at most 87%).", "On 10 structures, a cutoff of 800 eV with finer grids (or on a metal a finer k-mesh and semicore shells) moved the bands above 1200 cm⁻¹ by a median 0.4% (at most 0.9%), and moved or split the lower ones by a median 0.2% (at most 2.1%). The former's intensities of over 10 km/mol changed by a median 3% (at most 25%).", "Wavenumbers are unscaled, and are for this one structure at rest, with its periodic images moving in phase. Overtones, Fermi resonances, line widths, temperature, other conformers and sites, and coupling to groups that are held are all left out."], "before_the_step": {"moving_atoms": "Si₄H₄", "modes_given": "12 of 24", "bands": [{"assignment": "Si–H stretch of SiH on three C", "at": "Si86 Si92 Si94 Si95", "modes": 4, "harmonic_per_cm": {"r²SCAN+rVV10": 2186, "rev-vdW-DF2": 2115, "PBEsol": 2117}, "range_per_cm": [2175, 2187], "with_anharmonicity_per_cm": 2110, "harmonic_with_D_per_cm": 1573, "in_plane_intensity_km_per_mol": {"PBEsol": 0.0}, "bond_Å": {"r²SCAN+rVV10": 1.49, "rev-vdW-DF2": 1.502, "PBEsol": 1.505}, "force_constant_eV_per_Å2": 15.8}, {"assignment": "bend of SiH on three C", "at": "Si86 Si92 Si94 Si95", "modes": 8, "harmonic_per_cm": {"r²SCAN+rVV10": 785, "rev-vdW-DF2": 757, "PBEsol": 736}, "range_per_cm": [776, 808], "harmonic_with_D_per_cm": 585, "normal_intensity_km_per_mol": {"r²SCAN+rVV10": 0.0, "rev-vdW-DF2": 0.0, "PBEsol": 0.0}}], "agreement": "rev-vdW-DF2's wavenumbers lie a mean 3.4% below r²SCAN+rVV10's. PBEsol's wavenumbers lie a mean 4.7% below r²SCAN+rVV10's.", "positions_Å": "Si86 -2.66 7.69 14.02; Si92 -7.99 7.69 14.02; Si94 -5.33 3.07 14.02; Si95 -5.33 6.15 14.02; H110 -2.66 7.69 15.51; H116 -7.99 7.69 15.51; H118 -5.33 3.07 15.51; H119 -5.33 6.15 15.51"}, "after_the_step": {"moving_atoms": "Si₅C₃H₁₂", "modes_given": "38 of 60", "bands": [{"assignment": "antisymmetric C–H stretch of CH₃ on Si", "at": "C122 C126 C130", "modes": 6, "harmonic_per_cm": {"r²SCAN+rVV10": 3101, "rev-vdW-DF2": 3010, "PBEsol": 3035}, "range_per_cm": [3094, 3130], "with_anharmonicity_per_cm": 2973, "harmonic_with_D_per_cm": 2291, "normal_intensity_km_per_mol": {"r²SCAN+rVV10": 13, "rev-vdW-DF2": 13, "PBEsol": 9.4}, "in_plane_intensity_km_per_mol": {"PBEsol": 46}, "bond_Å": {"r²SCAN+rVV10": 1.092, "rev-vdW-DF2": 1.101, "PBEsol": 1.102}, "force_constant_eV_per_Å2": 30.6}, {"assignment": "symmetric C–H stretch of CH₃ on Si", "at": "C122 C126 C130", "modes": 3, "harmonic_per_cm": {"r²SCAN+rVV10": 3010, "rev-vdW-DF2": 2928, "PBEsol": 2941}, "with_anharmonicity_per_cm": 2882, "harmonic_with_D_per_cm": 2164, "normal_intensity_km_per_mol": {"r²SCAN+rVV10": 17, "rev-vdW-DF2": 16, "PBEsol": 11}, "in_plane_intensity_km_per_mol": {"PBEsol": 3.4}, "bond_Å": {"r²SCAN+rVV10": 1.095, "rev-vdW-DF2": 1.104, "PBEsol": 1.105}, "force_constant_eV_per_Å2": 29.9}, {"assignment": "Si–H stretch of SiH on three C", "at": "Si86 Si92 Si94", "modes": 3, "harmonic_per_cm": {"r²SCAN+rVV10": 2289, "rev-vdW-DF2": 2221, "PBEsol": 2198}, "with_anharmonicity_per_cm": 2220, "harmonic_with_D_per_cm": 1644, "bond_Å": {"r²SCAN+rVV10": 1.475, "rev-vdW-DF2": 1.487, "PBEsol": 1.493}, "force_constant_eV_per_Å2": 17.0}, {"assignment": "antisymmetric deformation of CH₃ on Si", "at": "C122 C126 C130", "modes": 6, "harmonic_per_cm": {"r²SCAN+rVV10": 1446, "rev-vdW-DF2": 1406, "PBEsol": 1377}, "range_per_cm": [1434, 1463], "harmonic_with_D_per_cm": 1044, "normal_intensity_km_per_mol": {"r²SCAN+rVV10": 4.5, "rev-vdW-DF2": 4.0, "PBEsol": 5.3}, "in_plane_intensity_km_per_mol": {"PBEsol": 29}}, {"assignment": "umbrella of CH₃ on Si", "at": "C122 C126 C130", "modes": 3, "harmonic_per_cm": {"r²SCAN+rVV10": 1260, "rev-vdW-DF2": 1230, "PBEsol": 1199}, "range_per_cm": [1254, 1272], "by_field_per_cm": {"normal": 1272, "in_plane": 1254}, "harmonic_with_D_per_cm": 988, "normal_intensity_km_per_mol": {"r²SCAN+rVV10": 7.7, "rev-vdW-DF2": 6.2, "PBEsol": 8.8}, "in_plane_intensity_km_per_mol": {"PBEsol": 18}}, {"assignment": "rock of CH₃ on Si", "at": "C122 C126 C130", "modes": 3, "harmonic_per_cm": {"r²SCAN+rVV10": 854, "rev-vdW-DF2": 835, "PBEsol": 820}, "range_per_cm": [851, 865], "by_field_per_cm": {"normal": 865, "in_plane": 852}, "harmonic_with_D_per_cm": 706}, {"assignment": "bend of SiH on three C", "at": "Si86 Si92 Si94", "coupling_percent": 5, "modes": 6, "harmonic_per_cm": {"r²SCAN+rVV10": 791, "rev-vdW-DF2": 762, "PBEsol": 741}, "range_per_cm": [781, 811], "harmonic_with_D_per_cm": 594, "normal_intensity_km_per_mol": {"r²SCAN+rVV10": 0.3, "rev-vdW-DF2": 0.1, "PBEsol": 0.0}}, {"assignment": "rock of CH₃ on Si", "at": "C122 C126 C130", "share_percent": 72, "mixed_with": "antisymmetric Si–C stretch of CH₃ on Si (18%)", "modes": 2, "harmonic_per_cm": {"r²SCAN+rVV10": 765, "rev-vdW-DF2": 746, "PBEsol": 731}, "normal_intensity_km_per_mol": {"r²SCAN+rVV10": 0.0, "rev-vdW-DF2": 0.0, "PBEsol": 0.0}}, {"assignment": "rock of CH₃ on Si", "at": "C122 C126 C130", "modes": 1, "harmonic_per_cm": {"r²SCAN+rVV10": 685, "rev-vdW-DF2": 675, "PBEsol": 654}, "harmonic_with_D_per_cm": 512, "normal_intensity_km_per_mol": {"r²SCAN+rVV10": 0.1, "rev-vdW-DF2": 0.0, "PBEsol": 0.0}, "in_plane_intensity_km_per_mol": {"PBEsol": 0.0}}, {"assignment": "antisymmetric Si–C stretch of CH₃ on Si", "at": "C122 C126 C130", "share_percent": 74, "mixed_with": "rock of CH₃ on Si (19%)", "modes": 2, "harmonic_per_cm": {"r²SCAN+rVV10": 681, "rev-vdW-DF2": 663, "PBEsol": 664}, "normal_intensity_km_per_mol": {"r²SCAN+rVV10": 0.0, "rev-vdW-DF2": 0.0, "PBEsol": 0.0}, "bond_Å": {"r²SCAN+rVV10": 1.882, "rev-vdW-DF2": 1.894, "PBEsol": 1.885}, "force_constant_eV_per_Å2": 13.3}, {"assignment": "symmetric Si–C stretch of CH₃ on Si", "at": "C122 C126 C130", "modes": 1, "harmonic_per_cm": {"r²SCAN+rVV10": 642, "rev-vdW-DF2": 621, "PBEsol": 632}, "harmonic_with_D_per_cm": 582, "in_plane_intensity_km_per_mol": {"PBEsol": 0.0}, "bond_Å": {"r²SCAN+rVV10": 1.882, "rev-vdW-DF2": 1.894, "PBEsol": 1.885}, "force_constant_eV_per_Å2": 13.3}, {"assignment": "torsion of CH₃ on Si", "at": "C122 C126 C130", "coupling_percent": 5, "modes": 2, "harmonic_per_cm": {"r²SCAN+rVV10": 316, "rev-vdW-DF2": 292, "PBEsol": 281}, "range_per_cm": [312, 321], "harmonic_with_D_per_cm": 226, "normal_intensity_km_per_mol": {"r²SCAN+rVV10": 0.2, "rev-vdW-DF2": 4.4, "PBEsol": 0.6}, "in_plane_intensity_km_per_mol": {"PBEsol": 0.9}}], "strongest_left_out_for_their_coupling": ["skeletal bend at Si on three C and Si"], "positions_Å": "Si86 -2.64 7.70 14.00; Si92 -8.01 7.70 14.00; Si94 -5.32 3.05 14.00; Si95 -5.33 6.15 14.17; H110 -2.57 7.77 15.48; H116 -8.11 7.73 15.48; H118 -5.30 2.95 15.47; Si121 -5.33 6.15 16.66; C122 -5.46 4.45 17.45; H123 -4.58 3.82 17.29; H124 -5.53 4.65 18.53; H125 -6.35 3.88 17.16; C126 -3.79 6.88 17.45; H127 -3.68 7.96 17.29; H128 -2.86 6.40 17.16; H129 -3.92 6.72 18.53; C130 -6.73 7.11 17.45; H131 -6.77 8.17 17.17; H132 -6.53 7.07 18.53; H133 -7.72 6.67 17.28"}, "difference_spectrum": {"about": "r²SCAN+rVV10's harmonic spectrum of the moving groups alone, after the step less before, for a field along the normal, with Gaussian lines 20 cm⁻¹ wide at half height. These are its largest peaks above 950 cm⁻¹ that come from the bands given, each as the km/mol of one line of the same height. A band that only shifts makes a loss beside a gain, though one of the two can be too low or too weak to be listed. Gases aren't included. Nor are any groups that were held, whose intensities can change by as much or more, as an adsorbate screens or turns them.", "peaks": [{"per_cm": 3097, "gain": 13, "mostly": "antisymmetric C–H stretch of CH₃ on Si"}, {"per_cm": 3011, "mostly": "symmetric C–H stretch of CH₃ on Si"}, {"per_cm": 2289, "mostly": "Si–H stretch of SiH on three C"}, {"per_cm": 2187, "mostly": "Si–H stretch of SiH on three C"}, {"per_cm": 1463, "gain": 4.5, "mostly": "antisymmetric deformation of CH₃ on Si"}, {"per_cm": 1272, "gain": 7.7, "mostly": "umbrella of CH₃ on Si"}], "held_groups": "By PBEsol's forces in fields of ±0.1 V/Å, and with each bond as a local mode, the held bonds' stretches' summed normal intensity goes from 100 to 88 km/mol for 8 Si–H."}, "run_times": ["r²SCAN+rVV10 relaxation in VASP, after a rough warm-up in PBEsol (120 atoms): 698 s on 16 vCPUs (AMD EPYC).", "r²SCAN+rVV10 force constants and dipole derivatives by finite differences in VASP, after a rough warm-up in PBEsol (120 atoms): 4,287 s on 16 vCPUs (AMD EPYC).", "r²SCAN+rVV10 forces in two fields along the normal in VASP, after a rough warm-up in PBEsol (120 atoms): 795 s on 16 vCPUs (Intel Xeon).", "rev-vdW-DF2 relaxation in VASP, after a rough warm-up in PBEsol, 2 runs (120 to 132 atoms): 415 to 726 s each on 16 vCPUs (AMD EPYC).", "rev-vdW-DF2 force constants and dipole derivatives by finite differences in VASP, after a rough warm-up in PBEsol, 4 runs (120 to 132 atoms): 939 to 6,366 s each on 16 vCPUs (AMD EPYC, Intel Xeon).", "rev-vdW-DF2 forces in two fields along the normal in VASP, after a rough warm-up in PBEsol, 2 runs (120 to 132 atoms): 337 to 404 s each on 16 vCPUs (AMD EPYC).", "PBEsol relaxation in VASP, after a rough warm-up in PBEsol, 2 runs (120 to 132 atoms): 147 to 166 s each on 16 vCPUs (AMD EPYC).", "PBEsol force constants and dipole derivatives by finite differences in VASP, after a rough warm-up in PBEsol, 4 runs (120 to 132 atoms): 741 to 3,270 s each on 16 vCPUs (AMD EPYC).", "PBEsol Born charges by perturbation theory in VASP, after a rough warm-up in PBEsol, 2 runs (120 to 132 atoms): 1,477 to 1,879 s each on 16 vCPUs (AMD EPYC).", "PBEsol forces in two fields along the normal in VASP, after a rough warm-up in PBEsol, 2 runs (120 to 132 atoms): 243 to 245 s each on 16 vCPUs (AMD EPYC).", "r²SCAN+rVV10 relaxation in VASP, after a rough warm-up in PBEsol (132 atoms): 258 s on 32 vCPUs (AMD EPYC).", "r²SCAN+rVV10 force constants and dipole derivatives by finite differences in VASP, after a rough warm-up in PBEsol, 3 runs (132 atoms): 4,107 to 6,499 s each on 32 vCPUs (AMD EPYC).", "r²SCAN+rVV10 forces in two fields along the normal in VASP, after a rough warm-up in PBEsol (132 atoms): 352 s on 32 vCPUs (Intel Xeon)."]}